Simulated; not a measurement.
{"formula": "SiSb2", "space_group": "Pbam", "property": "refractive index and optical absorption", "method": {"name": "r²SCAN+rVV10 by independent particles, moved to HSE06's gap, without excitons, local fields, phonons or spin–orbit coupling", "program": "dft", "known_error": "In our tests on 54 crystals with direct gaps over 1.2 eV, it missed the refractive index measured below the gap by 3% on average, while Abbe numbers were about a quarter too high, and absorption near the edge was often only half the measured."}, "notes": ["Local fields would lower the index and the absorption most for light polarised perpendicular to its layers. In our tests on four layered semiconductors, that index less the one within the layers was 0.2 to 0.6 too high, so a large birefringence may be half the real one, and a small one many times too small or of the wrong sign. If p, d or f levels of Sb form a band edge, spin–orbit coupling mixes them, which can shrink the spread between polarisations.", "The remaining notes are on the crystal's structure and ground state.", "Without spin–orbit coupling, a narrow gap in r²SCAN+rVV10 of a compound of Sb, Te, Hg or Tl can be too wide as well as too narrow."], "structure": {"cell": {"a": 10.831, "b": 16.053, "c": 4.067}, "sites": [["Si", "4g", 0.0897, 0.1381, 0], ["Si", "4h", 0.1898, 0.7615, 0.5], ["Sb", "4g", 0.1633, 0.2903, 0], ["Sb", "4g", 0.2727, 0.0331, 0], ["Sb", "4h", 0.0533, 0.8957, 0.5], ["Sb", "4h", 0.0849, 0.6127, 0.5]], "relaxed_in": "r²SCAN+rVV10", "starting_structure": "a guess, made by putting other elements into another crystal's structure, and relaxing or resizing it with learned potentials"}, "values": {"refractive_index_at_long_wavelengths": 4.01, "electronic_permittivity": 16.1, "refractive_index_at_589_nm": 5.27, "refractive_index_at_589_nm_by_polarisation": {"along a": 4.9, "along b": 5.37, "along c": 5.52}, "birefringence_at_long_wavelengths": 0.075, "birefringence_at_589_nm": 0.624, "abbe_number": null, "onset_of_direct_absorption_at_1_per_μm_eV": 0.95, "onset_above_band_gap_eV": 0.14, "onset_of_direct_absorption_at_10_per_μm_eV": 1.73, "direct_absorption_at_589_nm_per_μm": 24, "efficiency_of_an_ideal_solar_cell_0.5_μm_thick_by_direct_absorption_percent": 23.9}, "ground_state": {"method": "r²SCAN+rVV10", "program": "dft", "energy_above_hull_meV_per_atom": 102, "magnetic_order": "none"}, "notes_on_the_results": {"notes": ["Every transition is moved up by 0.21 eV, which makes the least direct gap 0.90 eV, as in HSE06. The band gap in HSE06 is 0.81 eV, and without phonons nothing is absorbed between the two.", "The transition across r²SCAN+rVV10's least direct gap, at Γ, is allowed: its Kane energy 2|p|²/m is 1.79 eV, as a mean over polarisations (3.5 along a, 1.9 along b and 0.00 along c). That is summed over the 2 transitions within about 0.03 eV of the lowest.", "Some polarisation reaches 1 per μm at 0.92 eV, and at 1.21 eV all of them do, a spread of 0.29 eV. By axis, it is first reached at 0.93 eV along a, 0.92 eV along b and 1.21 eV along c.", "Up to 8 eV, the mean ε₂, smoothed by 0.1 eV, has peaks of 24 at 2.9 eV and 23 at 3.6 eV.", "Light of 589 nm lies above the direct gap, so the index there is the real part of a complex one, which we haven't tested and which can change fast with the wavelength. The mean index doesn't rise from 656 nm to 486, where it is 4.94 and 4.73, so it has no Abbe number.", "Sunlight (AM1.5G) offers 53.6 mA/cm² above the band gap of 0.81 eV, of which a film 500 nm thick on a mirror, with no reflection at its front, absorbs 49.1 by direct transitions. With only the radiative loss of a perfect absorber with that gap, a film's efficiency would be 23.9%.", "The onsets share the error of HSE06's gap. In our tests on 27 semiconductors to which it gave under 1 eV, HSE06 missed the measured gap by 0.2 eV on average."]}, "run_times": {"this_property": ["HSE06 single point with band energies (24 atoms, 12 k-points, bands at 7 k-points): 80 s on 32 vCPUs (Intel Xeon).", "r²SCAN+rVV10 single point with independent-particle optics (24 atoms, 60 k-points, 30-point k-mesh for the optics, 260 bands, k·p interpolation between the k-points): 71 s on 16 vCPUs (Intel Xeon).", "r²SCAN+rVV10 single point with independent-particle optics (24 atoms, 60 k-points, 1 k-point for the optics, 38 empty bands): 35 s on 16 vCPUs (Intel Xeon).", "Together these used 71 vCPU-minutes."]}}